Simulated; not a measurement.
{"formula": "TiRh4Al3", "space_group": "P4/mmm", "property": "electric field gradients and quadrupole couplings", "method": {"name": "r²SCAN", "program": "dft", "known_error": "In our tests on 74 crystals, 83 quadrupole couplings of various elements lay typically 10% from the measured ones, and within 25% four times in five, though small ones can be far off."}, "notes": ["The gradients are for atoms at rest. Vzz is the tensor's principal value of largest size. A coupling is the size of eQVzz/h, for the isotope's tabulated quadrupole moment Q (Stone, IAEA, INDC(NDS)-0833, 2021). A site's number counts its element's sites in the structure's order."], "caution": "Some of these results are doubtful; see the notes after them.", "values": {"sites": {"Ti": {"Vzz_1e21_V_per_m2": 0.43, "asymmetry": 0.0, "isotope": "49Ti", "quadrupole_coupling_size_MHz": 2.58, "highest_NQR_line_MHz": 0.553}, "Rh": {"Vzz_1e21_V_per_m2": 3.06, "asymmetry": 0.33}, "Al1": {"Vzz_1e21_V_per_m2": -0.66, "asymmetry": 0.0, "Vzz_axis": "along c", "isotope": "27Al", "quadrupole_coupling_size_MHz": 2.34, "highest_NQR_line_MHz": 0.702}, "Al2": {"Vzz_1e21_V_per_m2": 0.81, "asymmetry": 0.0, "Vzz_axis": "along c", "isotope": "27Al", "quadrupole_coupling_size_MHz": 2.86, "highest_NQR_line_MHz": 0.858}, "Al3": {"Vzz_1e21_V_per_m2": 0.03}}}, "structure": {"cell": {"a": 4.254, "c": 6.018}, "sites": [["Ti", "1a", 0, 0, 0], ["Rh", "4i", 0, 0.5, 0.2531], ["Al", "1b", 0, 0, 0.5], ["Al", "1c", 0.5, 0.5, 0], ["Al", "1d", 0.5, 0.5, 0.5]], "relaxed_in": "r²SCAN", "starting_structure": "a calculated one from the Alexandria database"}, "ground_state": {"method": "r²SCAN", "program": "dft", "energy_above_hull_meV_per_atom": 11, "magnetic_order": "none"}, "notes_on_the_results": {"notes": ["By Löwdin's projections, Al1's p orbital along the axis of Vzz holds 0.84 electrons, and the two across it 0.73 each on average; Al2's p orbital along the axis of Vzz holds 0.71 electrons, and the two across it 0.81 each on average; Al3's p orbital along the axis of Vzz holds 0.74 electrons, and the two across it 0.74 each on average. These counts move charge from anions to cations, so they compare only between sites with like neighbours, and to about 0.03 electron. In our tests an imbalance of under 0.2 electron followed the gradient poorly.", "At Ti and Rh, a coarser mesh of k-points may change the gradient by up to a quarter, or by 0.04 × 10²¹ V/m² where it is small.", "At Al3 the asymmetry comes out as 0.00, with Vzz along c, and 27Al's coupling and highest NQR line as 0.115 and 0.034 MHz. Only Vzz is given as a value, and it shows only that the gradient is near zero, since in a metal so small a one may be mostly the k-mesh's noise."]}, "run_times": {"this_property": ["r²SCAN single point with electric field gradients (8 atoms, 3,528 k-points): 10 s on 16 vCPUs (AMD EPYC).", "r²SCAN single point with electric field gradients (8 atoms, 1,694 k-points): 17 s on 4 vCPUs (AMD EPYC).", "r²SCAN single point (8 atoms, 768 k-points): 14 s on 4 vCPUs (AMD EPYC).", "Together these used 4.7 vCPU-minutes."]}}